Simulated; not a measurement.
{"series": "Permittivity and gap: perovskite SrHfO₃ with 2 M for Hf and 1 Sr vacancy in 8 formula units, in the lowest arrangement found, stress-free", "what_changes": "M", "about": "These values are gathered from the members' own records, and the series may have further members that aren't given here. A pair of members is compared in the methods that have both. The methods disagree on it if two put it in opposite orders, each by more than any stated margin, and it's otherwise too close to tell if one is within that margin. Signs are counted likewise. A percentage is null where the mean size is within the margin. Agreement between methods doesn't show that they're right.", "quantities": [{"quantity": "1000 over the mean static permittivity", "methods_and_checks": ["DFT in VASP at 0 K, in small ordered cells, from structures that the learned potential PET-MAD proposed. Each functional has its own relaxations. A ferroelectric cell's permittivity is that of one frozen domain. So a dopant or strain that makes it more polar can lower it here, and yet raise it at room temperature, by bringing the Curie point nearer. No such permittivity has a check against measurements. Of the checks against measurements that bear on such cells, r²SCAN+rVV10 passed 2 and missed 1, as the members' records say. It missed the check of changes with doping and alloying. A doped cell is one arrangement in one shape of cell, either of which can decide the sign of a change."], "members": [{"member": "Nb", "note": "By formal charges, its ions' shifts give a polarisation in µC/cm² of 3.4 in r²SCAN+rVV10, 4.1 in PBEsol and 4.3 in the LDA. Its own record lists a doubt.", "r²SCAN+rVV10": 24.0, "PBEsol": 22.0, "LDA": 25.5}, {"member": "Ta", "note": "By formal charges, its ions' shifts give a polarisation in µC/cm² of 2.8 in r²SCAN+rVV10, 3.4 in PBEsol and 3.9 in the LDA. Its own record lists a doubt.", "r²SCAN+rVV10": 29.3, "PBEsol": 26.7, "LDA": 29.6}], "agreement": {"margin": 0.4, "all methods": {"on_each_member's_sign": {"agree": 2, "disagree": 0}, "on_each_pair's_order": {"agree": 1, "disagree": 0}}, "PBEsol against r²SCAN+rVV10": {"on_each_member's_sign": {"agree": 2, "disagree": 0}, "on_each_pair's_order": {"agree": 1, "disagree": 0}, "mean_difference": -2.3, "mean_absolute_difference_as_percent_of_the_mean_size": 8.6, "mean_absolute_difference_in_changes_between_members_as_percent_of_their_mean_size": 11.3}, "LDA against r²SCAN+rVV10": {"on_each_member's_sign": {"agree": 2, "disagree": 0}, "on_each_pair's_order": {"agree": 1, "disagree": 0}, "mean_difference": 0.9, "mean_absolute_difference_as_percent_of_the_mean_size": 3.4, "mean_absolute_difference_in_changes_between_members_as_percent_of_their_mean_size": 22.6}}}, {"quantity": "the permittivity between fields of ±1 MV/cm along the most polarisable axis", "methods_and_checks": ["DFT in VASP at 0 K, in small ordered cells, from structures that the learned potential PET-MAD proposed. Each functional has its own relaxations. For such cells it has no check against measurements. A doped cell is one arrangement in one shape of cell, either of which can decide the sign of a change."], "members": [{"member": "Nb", "note": "Its own record lists a doubt.", "r²SCAN+rVV10": 42.6, "PBEsol": 46.8, "LDA": 40.4}, {"member": "Ta", "note": "Its own record lists a doubt.", "r²SCAN+rVV10": 35.2, "PBEsol": 38.7, "LDA": 35.0}], "agreement": {"margin": 1.2, "all methods": {"on_each_member's_sign": {"agree": 2, "disagree": 0}, "on_each_pair's_order": {"agree": 1, "disagree": 0}}, "PBEsol against r²SCAN+rVV10": {"on_each_member's_sign": {"agree": 2, "disagree": 0}, "on_each_pair's_order": {"agree": 1, "disagree": 0}, "mean_difference": 3.85, "mean_absolute_difference_as_percent_of_the_mean_size": 9.9, "mean_absolute_difference_in_changes_between_members_as_percent_of_their_mean_size": 9.5}, "LDA against r²SCAN+rVV10": {"on_each_member's_sign": {"agree": 2, "disagree": 0}, "on_each_pair's_order": {"agree": 1, "disagree": 0}, "mean_difference": -1.2, "mean_absolute_difference_as_percent_of_the_mean_size": 3.1, "mean_absolute_difference_in_changes_between_members_as_percent_of_their_mean_size": 27.0}}}, {"quantity": "the gap, in eV", "methods_and_checks": ["DFT in VASP at 0 K, in small ordered cells, from structures that the learned potential PET-MAD proposed. Each functional has its own relaxations, but for the hybrids and any G₀W₀, which are on the r²SCAN+rVV10 structures. Of the checks against measurements that bear on such cells, HSE06 passed 1 and missed none, as the members' records say. A doped cell is one arrangement in one shape of cell, either of which can decide the sign of a change."], "members": [{"member": "Nb", "note": "Its own record lists a doubt.", "r²SCAN+rVV10": 3.67, "PBEsol": 3.22, "LDA": 3.25, "HSE06": 4.73, "dielectric-dependent hybrid": 5.16}, {"member": "Ta", "note": "Its own record lists a doubt.", "r²SCAN+rVV10": 4.14, "PBEsol": 3.61, "LDA": 3.61, "HSE06": 5.19, "dielectric-dependent hybrid": 5.68}], "agreement": {"margin": 0.02, "all methods": {"on_each_member's_sign": {"agree": 2, "disagree": 0}, "on_each_pair's_order": {"agree": 1, "disagree": 0}}, "PBEsol against r²SCAN+rVV10": {"on_each_member's_sign": {"agree": 2, "disagree": 0}, "on_each_pair's_order": {"agree": 1, "disagree": 0}, "mean_difference": -0.49, "mean_absolute_difference_as_percent_of_the_mean_size": 12.5, "mean_absolute_difference_in_changes_between_members_as_percent_of_their_mean_size": 17.0}, "LDA against r²SCAN+rVV10": {"on_each_member's_sign": {"agree": 2, "disagree": 0}, "on_each_pair's_order": {"agree": 1, "disagree": 0}, "mean_difference": -0.475, "mean_absolute_difference_as_percent_of_the_mean_size": 12.2, "mean_absolute_difference_in_changes_between_members_as_percent_of_their_mean_size": 23.4}, "HSE06 against r²SCAN+rVV10": {"on_each_member's_sign": {"agree": 2, "disagree": 0}, "on_each_pair's_order": {"agree": 1, "disagree": 0}, "mean_difference": 1.06, "mean_absolute_difference_as_percent_of_the_mean_size": 27.0, "mean_absolute_difference_in_changes_between_members_as_percent_of_their_mean_size": 2.1}, "dielectric-dependent hybrid against r²SCAN+rVV10": {"on_each_member's_sign": {"agree": 2, "disagree": 0}, "on_each_pair's_order": {"agree": 1, "disagree": 0}, "mean_difference": 1.52, "mean_absolute_difference_as_percent_of_the_mean_size": 38.8, "mean_absolute_difference_in_changes_between_members_as_percent_of_their_mean_size": 10.6}}}]}